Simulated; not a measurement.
{"material": "amorphous Be₀.₆Hf₀.₄O₁.₄ on 4H-SiC", "family": "amorphous insulators on GaN and silicon carbide", "design": {"channel": "4H-SiC", "host": "Be", "guest": "Hf", "share": 0.4, "nitrogen": 0}, "what": "one periodic stack of amorphous Be₀.₆Hf₀.₄O₁.₄ and 4H-SiC(0001), with two interfaces", "formula": "Be27Hf18C120H24O75Si120", "method": "Quenched from the melt with the learned potential PET-MAD, and partly relaxed in r²SCAN with the channel's inner planes held. The barriers use this stack's line-up, HSE06 edges for the channel, and dielectric-dependent PBE0 edges for the vibrating glass. The channel is two mirrored halves, whose backs are capped with hydrogen and face each other across a gap.", "check_against_measurements": {"summary": "Barriers for holes were compared with 18 photoemission values from three groups, mostly of simple oxides on GaN. A change of insulator within one group's values was 0.63 eV off, against 1.03 eV for predicting no change, but among the metal oxides alone it was hardly better than predicting no change. Barriers for electrons failed the same check (1.6 eV off, no better than no change), and oxynitrides, the interface's own dipole and the other properties are unchecked.", "properties": {"barrier for holes": {"bar": "missed, with an error in a change of 0.63 eV, where 0.5 was allowed and predicting no change gives 1.03", "least_change_taken_as_resolved": "0.65 eV"}}, "failed": {"barrier for electrons": "an error in a change of 1.63 eV, against a bar of 0.50 and 1.60 for predicting no change"}}, "known_limit": "Against 12 measured cases on GaN and SiC, ten of this method's conduction edges were within about 0.8 eV, as often high as low. MgO's was about 3 eV too low, and that of an oxide of Al and Ti 1.5 eV too high. So a change in the barrier for electrons between insulators was no better than predicting none.", "caveats": ["By our own rule, a cell is partly crystallised if its cations' strongest Bragg peak is over half a perfect crystal's. Glassy ones have 0.15 to 0.4 of it, and some lie between.", "The hybrid's gaps of these glasses can miss those of real films by about 2 eV either way. Silica's is 9.9 eV against a measured 8.9 (Afanas'ev and Stesmans, 2000), and MgO's barriers on GaN are 2.3 eV for holes and 0.1 for electrons, against a measured 1.2 and 2.8 (Supardan and colleagues, 2019)."], "quench_ps": 13.8, "partly_crystallised": false, "strongest_bragg_peak_of_the_cations": 0.184, "barriers_ev": {"electrons": 1.651, "holes": 2.166}, "r2scan_gap_at_one_k_point_ev": 3.043, "largest_force_left_ev_angstrom": 0.095, "structure_from_learned_potential": {"lattice_angstrom": [[9.228, 5.328, 0.0], [-9.228, 5.328, 0.0], [0.0, 0.0, 42.718]], "sites_fractional": [["Si", 0.9988, 0.5052, 0.6415], ["Si", 0.162, 0.8351, 0.6403], ["Si", 0.9992, 0.9997, 0.6425], ["Si", 0.1668, 0.3347, 0.6427], ["Si", 0.3285, 0.6689, 0.6429], ["Si", 0.3326, 0.1722, 0.6409], ["Si", 0.4953, 0.5046, 0.6425], ["Si", 0.6636, 0.8315, 0.6433], ["Si", 0.4984, 0.0096, 0.6428], ["Si", 0.6689, 0.3372, 0.6401], ["Si", 0.8257, 0.6612, 0.6423], ["Si", 0.8294, 0.1669, 0.6406], ["C", 0.1656, 0.6703, 0.6263], ["C", 0.3306, 0.0032, 0.6273], ["C", 0.1645, 0.1678, 0.6271], ["C", 0.3292, 0.5027, 0.6273], ["C", 0.4978, 0.8381, 0.6293], ["C", 0.5001, 0.3381, 0.6274], ["C", 0.6629, 0.667, 0.6269], ["C", 0.8322, 0.9998, 0.6281], ["C", 0.6648, 0.1684, 0.626], ["C", 0.833, 0.5013, 0.6256], ["C", 0.9942, 0.8322, 0.6274], ["C", 0.9996, 0.3355, 0.6281], ["Si", 0.1666, 0.6671, 0.5824], ["Si", 0.3331, 0.0005, 0.5826], ["Si", 0.1662, 0.1669, 0.5827], ["Si", 0.3325, 0.5006, 0.583], ["Si", 0.4996, 0.8342, 0.5836], ["Si", 0.5002, 0.3347, 0.5828], ["Si", 0.6658, 0.6665, 0.5829], ["Si", 0.8331, 0.9994, 0.5831], ["Si", 0.6662, 0.1666, 0.5822], ["Si", 0.8334, 0.5003, 0.5822], ["Si", 0.9985, 0.8329, 0.5828], ["Si", 0.0002, 0.3339, 0.5831], ["C", 0.1667, 0.5, 0.568], ["C", 0.3333, 0.8333, 0.568], ["C", 0.1667, 1.0, 0.568], ["C", 0.3333, 0.3333, 0.568], ["C", 0.5, 0.6667, 0.568], ["C", 0.5, 0.1667, 0.568], ["C", 0.6667, 0.5, 0.568], ["C", 0.8333, 0.8333, 0.568], ["C", 0.6667, 1.0, 0.568], ["C", 0.8333, 0.3333, 0.568], ["C", 0.0, 0.6667, 0.568], ["C", 0.0, 0.1667, 0.568], ["Si", 0.1667, 0.5, 0.5236], ["Si", 0.3333, 0.8333, 0.5236], ["Si", 0.1667, 1.0, 0.5236], ["Si", 0.3333, 0.3333, 0.5236], ["Si", 0.5, 0.6667, 0.5236], ["Si", 0.5, 0.1667, 0.5236], ["Si", 0.6667, 0.5, 0.5236], ["Si", 0.8333, 0.8333, 0.5236], ["Si", 0.6667, 1.0, 0.5236], ["Si", 0.8333, 0.3333, 0.5236], ["Si", 0.0, 0.6667, 0.5236], ["Si", 0.0, 0.1667, 0.5236], ["C", 0.1667, 0.6667, 0.5089], ["C", 0.3333, 0.0, 0.5089], ["C", 0.1667, 0.1667, 0.5089], ["C", 0.3333, 0.5, 0.5089], ["C", 0.5, 0.8333, 0.5089], ["C", 0.5, 0.3333, 0.5089], ["C", 0.6667, 0.6667, 0.5089], ["C", 0.8333, 0.0, 0.5089], ["C", 0.6667, 0.1667, 0.5089], ["C", 0.8333, 0.5, 0.5089], ["C", 0.0, 0.8333, 0.5089], ["C", 0.0, 0.3333, 0.5089], ["Si", 0.1667, 0.6667, 0.4647], ["Si", 0.3333, 0.0, 0.4647], ["Si", 0.1667, 0.1667, 0.4647], ["Si", 0.3333, 0.5, 0.4647], ["Si", 0.5, 0.8333, 0.4647], ["Si", 0.5, 0.3333, 0.4647], ["Si", 0.6667, 0.6667, 0.4647], ["Si", 0.8333, 0.0, 0.4647], ["Si", 0.6667, 0.1667, 0.4647], ["Si", 0.8333, 0.5, 0.4647], ["Si", 0.0, 0.8333, 0.4647], ["Si", 0.0, 0.3333, 0.4647], ["C", 1.0, 0.5, 0.4501], ["C", 0.1667, 0.8333, 0.4501], ["C", 0.0, 0.0, 0.4501], ["C", 0.1667, 0.3333, 0.4501], ["C", 0.3333, 0.6667, 0.4501], ["C", 0.3333, 0.1667, 0.4501], ["C", 0.5, 0.5, 0.4501], ["C", 0.6667, 0.8333, 0.4501], ["C", 0.5, 1.0, 0.4501], ["C", 0.6667, 0.3333, 0.4501], ["C", 0.8333, 0.6667, 0.4501], ["C", 0.8333, 0.1667, 0.4501], ["Si", 1.0, 0.5, 0.4058], ["Si", 0.1667, 0.8333, 0.4058], ["Si", 0.0, 0.0, 0.4058], ["Si", 0.1667, 0.3333, 0.4058], ["Si", 0.3333, 0.6667, 0.4058], ["Si", 0.3333, 0.1667, 0.4058], ["Si", 0.5, 0.5, 0.4058], ["Si", 0.6667, 0.8333, 0.4058], ["Si", 0.5, 1.0, 0.4058], ["Si", 0.6667, 0.3333, 0.4058], ["Si", 0.8333, 0.6667, 0.4058], ["Si", 0.8333, 0.1667, 0.4058], ["C", 0.1667, 0.6667, 0.391], ["C", 0.3333, 0.0, 0.391], ["C", 0.1667, 0.1667, 0.391], ["C", 0.3333, 0.5, 0.391], ["C", 0.5, 0.8333, 0.391], ["C", 0.5, 0.3333, 0.391], ["C", 0.6667, 0.6667, 0.391], ["C", 0.8333, 0.0, 0.391], ["C", 0.6667, 0.1667, 0.391], ["C", 0.8333, 0.5, 0.391], ["C", 0.0, 0.8333, 0.391], ["C", 0.0, 0.3333, 0.391], ["H", 0.1667, 0.6667, 0.3659], ["H", 0.3333, 0.0, 0.3659], ["H", 0.1667, 0.1667, 0.3659], ["H", 0.3333, 0.5, 0.3659], ["H", 0.5, 0.8333, 0.3659], ["H", 0.5, 0.3333, 0.3659], ["H", 0.6667, 0.6667, 0.3659], ["H", 0.8333, 0.0, 0.3659], ["H", 0.6667, 0.1667, 0.3659], ["H", 0.8333, 0.5, 0.3659], ["H", 0.0, 0.8333, 0.3659], ["H", 0.0, 0.3333, 0.3659], ["Si", 0.9978, 0.4951, 0.0001], ["Si", 0.1696, 0.8308, 0.9995], ["Si", 0.0044, 0.0005, 0.0005], ["Si", 0.1654, 0.3284, 0.9987], ["Si", 0.3375, 0.6672, 0.999], ["Si", 0.3334, 0.1689, 0.0017], ["Si", 0.5027, 0.5019, 0.9996], ["Si", 0.6732, 0.837, 0.9984], ["Si", 0.5021, 0.9999, 0.9994], ["Si", 0.664, 0.3294, 0.0001], ["Si", 0.8334, 0.6636, 0.9998], ["Si", 0.8354, 0.1642, 0.0004], ["C", 0.1675, 0.6627, 0.014], ["C", 0.3346, 0.0004, 0.0143], ["C", 0.167, 0.1666, 0.0158], ["C", 0.3332, 0.4976, 0.0131], ["C", 0.5037, 0.8336, 0.0137], ["C", 0.5016, 0.3352, 0.0149], ["C", 0.6682, 0.6682, 0.0139], ["C", 0.836, 0.9988, 0.0149], ["C", 0.6689, 0.1662, 0.0146], ["C", 0.8321, 0.4965, 0.0145], ["C", 0.0015, 0.8314, 0.0138], ["C", 0.0017, 0.3317, 0.0144], ["Si", 0.1669, 0.6658, 0.0586], ["Si", 0.3334, 0.9999, 0.0587], ["Si", 0.1664, 0.1668, 0.0594], ["Si", 0.333, 0.4994, 0.0583], ["Si", 0.5009, 0.8334, 0.0584], ["Si", 0.5005, 0.334, 0.0591], ["Si", 0.6668, 0.6672, 0.0586], ["Si", 0.8334, 0.9995, 0.059], ["Si", 0.6671, 0.1667, 0.0588], ["Si", 0.833, 0.4992, 0.0589], ["Si", 0.0003, 0.833, 0.0586], ["Si", 0.0005, 0.3331, 0.0588], ["C", 0.1667, 0.5, 0.0736], ["C", 0.3333, 0.8333, 0.0736], ["C", 0.1667, 1.0, 0.0736], ["C", 0.3333, 0.3333, 0.0736], ["C", 0.5, 0.6667, 0.0736], ["C", 0.5, 0.1667, 0.0736], ["C", 0.6667, 0.5, 0.0736], ["C", 0.8333, 0.8333, 0.0736], ["C", 0.6667, 1.0, 0.0736], ["C", 0.8333, 0.3333, 0.0736], ["C", 0.0, 0.6667, 0.0736], ["C", 0.0, 0.1667, 0.0736], ["Si", 0.1667, 0.5, 0.1179], ["Si", 0.3333, 0.8333, 0.1179], ["Si", 0.1667, 1.0, 0.1179], ["Si", 0.3333, 0.3333, 0.1179], ["Si", 0.5, 0.6667, 0.1179], ["Si", 0.5, 0.1667, 0.1179], ["Si", 0.6667, 0.5, 0.1179], ["Si", 0.8333, 0.8333, 0.1179], ["Si", 0.6667, 1.0, 0.1179], ["Si", 0.8333, 0.3333, 0.1179], ["Si", 0.0, 0.6667, 0.1179], ["Si", 0.0, 0.1667, 0.1179], ["C", 0.1667, 0.6667, 0.1326], ["C", 0.3333, 0.0, 0.1326], ["C", 0.1667, 0.1667, 0.1326], ["C", 0.3333, 0.5, 0.1326], ["C", 0.5, 0.8333, 0.1326], ["C", 0.5, 0.3333, 0.1326], ["C", 0.6667, 0.6667, 0.1326], ["C", 0.8333, 0.0, 0.1326], ["C", 0.6667, 0.1667, 0.1326], ["C", 0.8333, 0.5, 0.1326], ["C", 0.0, 0.8333, 0.1326], ["C", 0.0, 0.3333, 0.1326], ["Si", 0.1667, 0.6667, 0.1768], ["Si", 0.3333, 0.0, 0.1768], ["Si", 0.1667, 0.1667, 0.1768], ["Si", 0.3333, 0.5, 0.1768], ["Si", 0.5, 0.8333, 0.1768], ["Si", 0.5, 0.3333, 0.1768], ["Si", 0.6667, 0.6667, 0.1768], ["Si", 0.8333, 0.0, 0.1768], ["Si", 0.6667, 0.1667, 0.1768], ["Si", 0.8333, 0.5, 0.1768], ["Si", 0.0, 0.8333, 0.1768], ["Si", 0.0, 0.3333, 0.1768], ["C", 1.0, 0.5, 0.1914], ["C", 0.1667, 0.8333, 0.1914], ["C", 0.0, 0.0, 0.1914], ["C", 0.1667, 0.3333, 0.1914], ["C", 0.3333, 0.6667, 0.1914], ["C", 0.3333, 0.1667, 0.1914], ["C", 0.5, 0.5, 0.1914], ["C", 0.6667, 0.8333, 0.1914], ["C", 0.5, 1.0, 0.1914], ["C", 0.6667, 0.3333, 0.1914], ["C", 0.8333, 0.6667, 0.1914], ["C", 0.8333, 0.1667, 0.1914], ["Si", 1.0, 0.5, 0.2358], ["Si", 0.1667, 0.8333, 0.2358], ["Si", 0.0, 0.0, 0.2358], ["Si", 0.1667, 0.3333, 0.2358], ["Si", 0.3333, 0.6667, 0.2358], ["Si", 0.3333, 0.1667, 0.2358], ["Si", 0.5, 0.5, 0.2358], ["Si", 0.6667, 0.8333, 0.2358], ["Si", 0.5, 1.0, 0.2358], ["Si", 0.6667, 0.3333, 0.2358], ["Si", 0.8333, 0.6667, 0.2358], ["Si", 0.8333, 0.1667, 0.2358], ["C", 0.1667, 0.6667, 0.2505], ["C", 0.3333, 0.0, 0.2505], ["C", 0.1667, 0.1667, 0.2505], ["C", 0.3333, 0.5, 0.2505], ["C", 0.5, 0.8333, 0.2505], ["C", 0.5, 0.3333, 0.2505], ["C", 0.6667, 0.6667, 0.2505], ["C", 0.8333, 0.0, 0.2505], ["C", 0.6667, 0.1667, 0.2505], ["C", 0.8333, 0.5, 0.2505], ["C", 0.0, 0.8333, 0.2505], ["C", 0.0, 0.3333, 0.2505], ["H", 0.1667, 0.6667, 0.2756], ["H", 0.3333, 0.0, 0.2756], ["H", 0.1667, 0.1667, 0.2756], ["H", 0.3333, 0.5, 0.2756], ["H", 0.5, 0.8333, 0.2756], ["H", 0.5, 0.3333, 0.2756], ["H", 0.6667, 0.6667, 0.2756], ["H", 0.8333, 0.0, 0.2756], ["H", 0.6667, 0.1667, 0.2756], ["H", 0.8333, 0.5, 0.2756], ["H", 0.0, 0.8333, 0.2756], ["H", 0.0, 0.3333, 0.2756], ["Hf", 0.159, 0.2277, 0.7907], ["Be", 0.9981, 0.5004, 0.7186], ["Be", 0.5848, 0.6097, 0.8048], ["O", 0.3242, 0.1892, 0.9637], ["O", 0.0131, 0.0196, 0.962], ["Be", 0.7752, 0.4929, 0.697], ["Hf", 0.3214, 0.0854, 0.8794], ["O", 0.4492, 0.491, 0.9012], ["Be", 0.1911, 0.5506, 0.8206], ["O", 0.927, 0.091, 0.9145], ["O", 0.5655, 0.4638, 0.7277], ["O", 0.7183, 0.7093, 0.829], ["O", 0.2763, 0.5493, 0.8537], ["O", 0.5509, 0.8538, 0.7378], ["Hf", 0.4063, 0.8359, 0.8587], ["O", 0.2496, 0.1913, 0.9106], ["O", 0.4036, 0.1651, 0.7336], ["O", 0.6569, 0.814, 0.6809], ["O", 0.1943, 0.2406, 0.8382], ["O", 0.8384, 0.0511, 0.7415], ["O", 0.5723, 0.8815, 0.8288], ["Hf", 0.8579, 0.5287, 0.9303], ["O", 0.8311, 0.3341, 0.9077], ["O", 0.9648, 0.2193, 0.7934], ["O", 0.6954, 0.8504, 0.959], ["O", 0.8157, 0.1641, 0.6791], ["O", 0.3404, 0.1808, 0.6798], ["O", 0.8093, 0.6334, 0.6796], ["O", 0.5392, 0.2411, 0.7962], ["Hf", 0.9861, 0.1822, 0.7112], ["O", 0.0177, 0.4786, 0.8229], ["Be", 0.1575, 0.688, 0.6924], ["Hf", 0.0223, 0.108, 0.872], ["O", 0.5036, 0.6618, 0.7823], ["Hf", 0.9391, 0.8619, 0.7638], ["O", 0.6724, 0.4553, 0.9049], ["Be", 0.4991, 0.3682, 0.8041], ["Be", 0.8342, 0.3177, 0.7434], ["O", 0.5098, 0.0563, 0.681], ["Be", 0.667, 0.1992, 0.7996], ["O", 0.381, 0.3551, 0.7753], ["Be", 0.7751, 0.8785, 0.8263], ["O", 0.7991, 0.3294, 0.7792], ["O", 0.8301, 0.4676, 0.7291], ["Be", 0.6807, 0.1863, 0.6929], ["O", 0.4744, 0.4752, 0.8305], ["Be", 0.2676, 0.0162, 0.754], ["O", 0.9808, 0.476, 0.9611], ["O", 0.0186, 0.6871, 0.9085], ["O", 0.4932, 0.2754, 0.8629], ["Be", 0.3062, 0.4321, 0.8349], ["O", 0.2923, 0.7325, 0.8138], ["O", 0.2749, 0.8796, 0.8938], ["Be", 0.962, 0.5674, 0.8404], ["Be", 0.1809, 0.4723, 0.8816], ["Be", 0.6727, 0.0309, 0.7421], ["O", 0.3542, 0.6771, 0.9604], ["Be", 0.7964, 0.6155, 0.8124], ["O", 0.6857, 0.7281, 0.8945], ["Be", 0.5583, 0.1515, 0.945], ["O", 0.6416, 0.3137, 0.961], ["O", 0.1529, 0.633, 0.7266], ["O", 0.0104, 0.5334, 0.6793], ["O", 0.0685, 0.3105, 0.883], ["O", 0.8454, 0.1537, 0.9621], ["Be", 0.2705, 0.5998, 0.7163], ["Be", 0.0853, 0.9154, 0.6981], ["Be", 0.915, 0.3329, 0.8052], ["O", 0.4261, 0.7591, 0.9024], ["O", 0.1117, 0.928, 0.7331], ["Be", 0.1705, 0.1574, 0.9467], ["O", 0.4746, 0.5067, 0.6803], ["Hf", 0.3515, 0.3368, 0.7163], ["O", 0.7734, 0.7473, 0.738], ["O", 0.826, 0.6448, 0.9619], ["O", 0.0964, 0.9631, 0.8732], ["Hf", 0.6682, 0.2583, 0.8738], ["O", 0.1617, 0.0264, 0.7875], ["O", 0.5844, 0.0388, 0.8738], ["O", 0.3043, 0.6693, 0.6812], ["O", 0.1525, 0.2161, 0.7394], ["O", 0.1791, 0.8192, 0.962], ["O", 0.8314, 0.0089, 0.8508], ["Hf", 0.5389, 0.6871, 0.9263], ["O", 0.8482, 0.9394, 0.7938], ["Hf", 0.6248, 0.3521, 0.7559], ["O", 0.2407, 0.4539, 0.7991], ["Hf", 0.4765, 0.8447, 0.7827], ["O", 0.5066, 0.5087, 0.9604], ["Be", 0.6954, 0.0404, 0.8462], ["O", 0.3238, 0.9134, 0.7711], ["O", 0.7441, 0.2094, 0.8335], ["Be", 0.8336, 0.0707, 0.78], ["Hf", 0.2356, 0.7296, 0.928], ["O", 0.0801, 0.7252, 0.8485], ["O", 0.5075, 0.0114, 0.9616], ["O", 0.339, 0.9794, 0.8396], ["O", 0.0124, 0.9995, 0.6815], ["Be", 0.0881, 0.803, 0.8801], ["Be", 0.3677, 0.5082, 0.7729], ["O", 0.6586, 0.0482, 0.7811], ["Hf", 0.5884, 0.6885, 0.7187], ["O", 0.1697, 0.3206, 0.6814], ["Be", 0.4215, 0.1184, 0.6996], ["O", 0.6589, 0.5147, 0.7899], ["O", 0.6868, 0.3369, 0.6787], ["Hf", 0.4613, 0.3409, 0.9279], ["O", 0.9543, 0.7298, 0.7946], ["O", 0.4958, 0.169, 0.9137], ["O", 0.7943, 0.5213, 0.8458], ["O", 0.9801, 0.3485, 0.7283], ["O", 0.3533, 0.5318, 0.733], ["O", 0.1553, 0.8328, 0.6795], ["Be", 0.8628, 0.0142, 0.947], ["O", 0.1508, 0.5242, 0.9131], ["Hf", 0.6267, 0.5547, 0.8675], ["Hf", 0.1821, 0.8535, 0.8089], ["Hf", 0.9937, 0.3084, 0.9273], ["O", 0.682, 0.1834, 0.7294], ["O", 0.1524, 0.3054, 0.9596]]}, "structure_after_r2scan": {"lattice_angstrom": [[9.228, 5.328, 0.0], [-9.228, 5.328, 0.0], [0.0, 0.0, 42.718]], "sites_fractional": [["Si", 0.9991, 0.5044, 0.6415], ["Si", 0.1624, 0.8339, 0.6404], ["Si", 0.9999, 0.9985, 0.6423], ["Si", 0.1671, 0.3334, 0.6425], ["Si", 0.3293, 0.6679, 0.6427], ["Si", 0.3333, 0.1713, 0.6407], ["Si", 0.4955, 0.504, 0.6421], ["Si", 0.6648, 0.8319, 0.6426], ["Si", 0.4987, 0.0075, 0.6426], ["Si", 0.6685, 0.3357, 0.6407], ["Si", 0.8237, 0.6585, 0.643], ["Si", 0.8299, 0.1662, 0.6406], ["C", 0.1662, 0.6695, 0.6263], ["C", 0.3308, 0.0021, 0.6273], ["C", 0.1651, 0.1668, 0.627], ["C", 0.3293, 0.5017, 0.6272], ["C", 0.4983, 0.837, 0.6292], ["C", 0.5004, 0.3375, 0.6274], ["C", 0.6631, 0.6667, 0.6268], ["C", 0.8331, 0.9998, 0.6279], ["C", 0.665, 0.1675, 0.6261], ["C", 0.8326, 0.5, 0.6261], ["C", 0.9938, 0.83, 0.6277], ["C", 0.9996, 0.3347, 0.6282], ["Si", 0.1667, 0.6671, 0.5825], ["Si", 0.3331, 0.0002, 0.5827], ["Si", 0.1663, 0.1666, 0.5827], ["Si", 0.3324, 0.5004, 0.5829], ["Si", 0.4995, 0.834, 0.5836], ["Si", 0.5004, 0.3346, 0.5828], ["Si", 0.666, 0.6664, 0.5829], ["Si", 0.8334, 0.9995, 0.5831], ["Si", 0.6663, 0.1666, 0.5823], ["Si", 0.8333, 0.5001, 0.5825], ["Si", 0.9981, 0.8322, 0.583], ["Si", 0.0003, 0.3338, 0.5831], ["C", 0.1667, 0.5, 0.568], ["C", 0.3333, 0.8333, 0.568], ["C", 0.1667, 1.0, 0.568], ["C", 0.3333, 0.3333, 0.568], ["C", 0.5, 0.6667, 0.568], ["C", 0.5, 0.1667, 0.568], ["C", 0.6667, 0.5, 0.568], ["C", 0.8333, 0.8333, 0.568], ["C", 0.6667, 1.0, 0.568], ["C", 0.8333, 0.3333, 0.568], ["C", 0.0, 0.6667, 0.568], ["C", 0.0, 0.1667, 0.568], ["Si", 0.1667, 0.5, 0.5236], ["Si", 0.3333, 0.8333, 0.5236], ["Si", 0.1667, 1.0, 0.5236], ["Si", 0.3333, 0.3333, 0.5236], ["Si", 0.5, 0.6667, 0.5236], ["Si", 0.5, 0.1667, 0.5236], ["Si", 0.6667, 0.5, 0.5236], ["Si", 0.8333, 0.8333, 0.5236], ["Si", 0.6667, 1.0, 0.5236], ["Si", 0.8333, 0.3333, 0.5236], ["Si", 0.0, 0.6667, 0.5236], ["Si", 0.0, 0.1667, 0.5236], ["C", 0.1667, 0.6667, 0.5089], ["C", 0.3333, 0.0, 0.5089], ["C", 0.1667, 0.1667, 0.5089], ["C", 0.3333, 0.5, 0.5089], ["C", 0.5, 0.8333, 0.5089], ["C", 0.5, 0.3333, 0.5089], ["C", 0.6667, 0.6667, 0.5089], ["C", 0.8333, 0.0, 0.5089], ["C", 0.6667, 0.1667, 0.5089], ["C", 0.8333, 0.5, 0.5089], ["C", 0.0, 0.8333, 0.5089], ["C", 0.0, 0.3333, 0.5089], ["Si", 0.1667, 0.6667, 0.4647], ["Si", 0.3333, 0.0, 0.4647], ["Si", 0.1667, 0.1667, 0.4647], ["Si", 0.3333, 0.5, 0.4647], ["Si", 0.5, 0.8333, 0.4647], ["Si", 0.5, 0.3333, 0.4647], ["Si", 0.6667, 0.6667, 0.4647], ["Si", 0.8333, 0.0, 0.4647], ["Si", 0.6667, 0.1667, 0.4647], ["Si", 0.8333, 0.5, 0.4647], ["Si", 0.0, 0.8333, 0.4647], ["Si", 0.0, 0.3333, 0.4647], ["C", 1.0, 0.5, 0.4501], ["C", 0.1667, 0.8333, 0.4501], ["C", 0.0, 0.0, 0.4501], ["C", 0.1667, 0.3333, 0.4501], ["C", 0.3333, 0.6667, 0.4501], ["C", 0.3333, 0.1667, 0.4501], ["C", 0.5, 0.5, 0.4501], ["C", 0.6667, 0.8333, 0.4501], ["C", 0.5, 1.0, 0.4501], ["C", 0.6667, 0.3333, 0.4501], ["C", 0.8333, 0.6667, 0.4501], ["C", 0.8333, 0.1667, 0.4501], ["Si", 1.0, 0.5, 0.4058], ["Si", 0.1667, 0.8333, 0.4058], ["Si", 0.0, 0.0, 0.4058], ["Si", 0.1667, 0.3333, 0.4058], ["Si", 0.3333, 0.6667, 0.4058], ["Si", 0.3333, 0.1667, 0.4058], ["Si", 0.5, 0.5, 0.4058], ["Si", 0.6667, 0.8333, 0.4058], ["Si", 0.5, 1.0, 0.4058], ["Si", 0.6667, 0.3333, 0.4058], ["Si", 0.8333, 0.6667, 0.4058], ["Si", 0.8333, 0.1667, 0.4058], ["C", 0.1667, 0.6667, 0.391], ["C", 0.3333, 0.0, 0.391], ["C", 0.1667, 0.1667, 0.391], ["C", 0.3333, 0.5, 0.391], ["C", 0.5, 0.8333, 0.391], ["C", 0.5, 0.3333, 0.391], ["C", 0.6667, 0.6667, 0.391], ["C", 0.8333, 0.0, 0.391], ["C", 0.6667, 0.1667, 0.391], ["C", 0.8333, 0.5, 0.391], ["C", 0.0, 0.8333, 0.391], ["C", 0.0, 0.3333, 0.391], ["H", 0.1667, 0.6667, 0.3659], ["H", 0.3333, 0.0, 0.3659], ["H", 0.1667, 0.1667, 0.3659], ["H", 0.3333, 0.5, 0.3659], ["H", 0.5, 0.8333, 0.3659], ["H", 0.5, 0.3333, 0.3659], ["H", 0.6667, 0.6667, 0.3659], ["H", 0.8333, 0.0, 0.3659], ["H", 0.6667, 0.1667, 0.3659], ["H", 0.8333, 0.5, 0.3659], ["H", 0.0, 0.8333, 0.3659], ["H", 0.0, 0.3333, 0.3659], ["Si", 0.9983, 0.4946, 1.0], ["Si", 0.17, 0.8302, 0.9993], ["Si", 0.0046, 0.9997, 0.0006], ["Si", 0.1659, 0.3282, 0.9988], ["Si", 0.3378, 0.6666, 0.999], ["Si", 0.3333, 0.168, 0.0017], ["Si", 0.5028, 0.501, 0.9997], ["Si", 0.6731, 0.8359, 0.9985], ["Si", 0.5021, 0.9995, 0.9994], ["Si", 0.6639, 0.3288, 0.0001], ["Si", 0.8337, 0.663, 0.9996], ["Si", 0.8357, 0.1637, 0.0002], ["C", 0.1678, 0.6623, 0.0139], ["C", 0.3347, 0.9998, 0.0143], ["C", 0.1673, 0.166, 0.0158], ["C", 0.3336, 0.4974, 0.0132], ["C", 0.5038, 0.8332, 0.0136], ["C", 0.5017, 0.3345, 0.0149], ["C", 0.6686, 0.6674, 0.0138], ["C", 0.8363, 0.9984, 0.0148], ["C", 0.6692, 0.1656, 0.0145], ["C", 0.8325, 0.4961, 0.0144], ["C", 0.0019, 0.8308, 0.0136], ["C", 0.0018, 0.3313, 0.0143], ["Si", 0.1668, 0.6656, 0.0585], ["Si", 0.3333, 0.9998, 0.0587], ["Si", 0.1664, 0.1667, 0.0594], ["Si", 0.3329, 0.4992, 0.0583], ["Si", 0.5009, 0.8334, 0.0583], ["Si", 0.5005, 0.3339, 0.0591], ["Si", 0.6669, 0.6671, 0.0585], ["Si", 0.8334, 0.9993, 0.0589], ["Si", 0.6673, 0.1666, 0.0587], ["Si", 0.833, 0.499, 0.0588], ["Si", 0.0003, 0.8329, 0.0584], ["Si", 0.0005, 0.333, 0.0587], ["C", 0.1667, 0.5, 0.0736], ["C", 0.3333, 0.8333, 0.0736], ["C", 0.1667, 1.0, 0.0736], ["C", 0.3333, 0.3333, 0.0736], ["C", 0.5, 0.6667, 0.0736], ["C", 0.5, 0.1667, 0.0736], ["C", 0.6667, 0.5, 0.0736], ["C", 0.8333, 0.8333, 0.0736], ["C", 0.6667, 1.0, 0.0736], ["C", 0.8333, 0.3333, 0.0736], ["C", 0.0, 0.6667, 0.0736], ["C", 0.0, 0.1667, 0.0736], ["Si", 0.1667, 0.5, 0.1179], ["Si", 0.3333, 0.8333, 0.1179], ["Si", 0.1667, 1.0, 0.1179], ["Si", 0.3333, 0.3333, 0.1179], ["Si", 0.5, 0.6667, 0.1179], ["Si", 0.5, 0.1667, 0.1179], ["Si", 0.6667, 0.5, 0.1179], ["Si", 0.8333, 0.8333, 0.1179], ["Si", 0.6667, 1.0, 0.1179], ["Si", 0.8333, 0.3333, 0.1179], ["Si", 0.0, 0.6667, 0.1179], ["Si", 0.0, 0.1667, 0.1179], ["C", 0.1667, 0.6667, 0.1326], ["C", 0.3333, 0.0, 0.1326], ["C", 0.1667, 0.1667, 0.1326], ["C", 0.3333, 0.5, 0.1326], ["C", 0.5, 0.8333, 0.1326], ["C", 0.5, 0.3333, 0.1326], ["C", 0.6667, 0.6667, 0.1326], ["C", 0.8333, 0.0, 0.1326], ["C", 0.6667, 0.1667, 0.1326], ["C", 0.8333, 0.5, 0.1326], ["C", 0.0, 0.8333, 0.1326], ["C", 0.0, 0.3333, 0.1326], ["Si", 0.1667, 0.6667, 0.1768], ["Si", 0.3333, 0.0, 0.1768], ["Si", 0.1667, 0.1667, 0.1768], ["Si", 0.3333, 0.5, 0.1768], ["Si", 0.5, 0.8333, 0.1768], ["Si", 0.5, 0.3333, 0.1768], ["Si", 0.6667, 0.6667, 0.1768], ["Si", 0.8333, 0.0, 0.1768], ["Si", 0.6667, 0.1667, 0.1768], ["Si", 0.8333, 0.5, 0.1768], ["Si", 0.0, 0.8333, 0.1768], ["Si", 0.0, 0.3333, 0.1768], ["C", 1.0, 0.5, 0.1914], ["C", 0.1667, 0.8333, 0.1914], ["C", 0.0, 0.0, 0.1914], ["C", 0.1667, 0.3333, 0.1914], ["C", 0.3333, 0.6667, 0.1914], ["C", 0.3333, 0.1667, 0.1914], ["C", 0.5, 0.5, 0.1914], ["C", 0.6667, 0.8333, 0.1914], ["C", 0.5, 1.0, 0.1914], ["C", 0.6667, 0.3333, 0.1914], ["C", 0.8333, 0.6667, 0.1914], ["C", 0.8333, 0.1667, 0.1914], ["Si", 1.0, 0.5, 0.2358], ["Si", 0.1667, 0.8333, 0.2358], ["Si", 0.0, 0.0, 0.2358], ["Si", 0.1667, 0.3333, 0.2358], ["Si", 0.3333, 0.6667, 0.2358], ["Si", 0.3333, 0.1667, 0.2358], ["Si", 0.5, 0.5, 0.2358], ["Si", 0.6667, 0.8333, 0.2358], ["Si", 0.5, 1.0, 0.2358], ["Si", 0.6667, 0.3333, 0.2358], ["Si", 0.8333, 0.6667, 0.2358], ["Si", 0.8333, 0.1667, 0.2358], ["C", 0.1667, 0.6667, 0.2505], ["C", 0.3333, 0.0, 0.2505], ["C", 0.1667, 0.1667, 0.2505], ["C", 0.3333, 0.5, 0.2505], ["C", 0.5, 0.8333, 0.2505], ["C", 0.5, 0.3333, 0.2505], ["C", 0.6667, 0.6667, 0.2505], ["C", 0.8333, 0.0, 0.2505], ["C", 0.6667, 0.1667, 0.2505], ["C", 0.8333, 0.5, 0.2505], ["C", 0.0, 0.8333, 0.2505], ["C", 0.0, 0.3333, 0.2505], ["H", 0.1667, 0.6667, 0.2756], ["H", 0.3333, 0.0, 0.2756], ["H", 0.1667, 0.1667, 0.2756], ["H", 0.3333, 0.5, 0.2756], ["H", 0.5, 0.8333, 0.2756], ["H", 0.5, 0.3333, 0.2756], ["H", 0.6667, 0.6667, 0.2756], ["H", 0.8333, 0.0, 0.2756], ["H", 0.6667, 0.1667, 0.2756], ["H", 0.8333, 0.5, 0.2756], ["H", 0.0, 0.8333, 0.2756], ["H", 0.0, 0.3333, 0.2756], ["Hf", 0.164, 0.2263, 0.7898], ["Be", 0.9959, 0.4976, 0.7173], ["Be", 0.5883, 0.6058, 0.8051], ["O", 0.3244, 0.188, 0.9636], ["O", 0.0141, 0.0194, 0.962], ["Be", 0.741, 0.4857, 0.7006], ["Hf", 0.3245, 0.0848, 0.8793], ["O", 0.45, 0.4882, 0.9011], ["Be", 0.1956, 0.5475, 0.8205], ["O", 0.9286, 0.0883, 0.9143], ["O", 0.5809, 0.4542, 0.7238], ["O", 0.7207, 0.7051, 0.8295], ["O", 0.2785, 0.5417, 0.8531], ["O", 0.5552, 0.8512, 0.7377], ["Hf", 0.4108, 0.8373, 0.8588], ["O", 0.2495, 0.1886, 0.9105], ["O", 0.4036, 0.1577, 0.7335], ["O", 0.6623, 0.8195, 0.6805], ["O", 0.1991, 0.2371, 0.8377], ["O", 0.8429, 0.0488, 0.7417], ["O", 0.5762, 0.8805, 0.829], ["Hf", 0.8599, 0.5289, 0.9304], ["O", 0.8333, 0.3335, 0.9075], ["O", 0.969, 0.2147, 0.7935], ["O", 0.6953, 0.8483, 0.9591], ["O", 0.8164, 0.162, 0.6792], ["O", 0.3421, 0.1795, 0.6798], ["O", 0.7985, 0.6276, 0.6802], ["O", 0.5433, 0.237, 0.797], ["Hf", 0.988, 0.1798, 0.7106], ["O", 0.022, 0.4751, 0.8228], ["Be", 0.1601, 0.6852, 0.6922], ["Hf", 0.025, 0.105, 0.872], ["O", 0.5069, 0.6594, 0.7833], ["Hf", 0.9397, 0.8575, 0.7637], ["O", 0.6741, 0.4537, 0.9049], ["Be", 0.5049, 0.366, 0.8041], ["Be", 0.8362, 0.3152, 0.7429], ["O", 0.5092, 0.0512, 0.6809], ["Be", 0.6713, 0.1947, 0.7998], ["O", 0.3915, 0.3562, 0.7736], ["Be", 0.7759, 0.8744, 0.8266], ["O", 0.8025, 0.3243, 0.7792], ["O", 0.828, 0.4623, 0.7291], ["Be", 0.6807, 0.1834, 0.6929], ["O", 0.4771, 0.47, 0.8301], ["Be", 0.27, 0.0111, 0.7532], ["O", 0.9824, 0.4761, 0.9609], ["O", 0.0201, 0.686, 0.9082], ["O", 0.4975, 0.274, 0.8627], ["Be", 0.3084, 0.4255, 0.8345], ["O", 0.2952, 0.7296, 0.814], ["O", 0.2774, 0.879, 0.8938], ["Be", 0.9661, 0.5636, 0.8405], ["Be", 0.183, 0.4687, 0.8812], ["Be", 0.6766, 0.0282, 0.7422], ["O", 0.3535, 0.6748, 0.9604], ["Be", 0.7992, 0.6112, 0.8125], ["O", 0.6858, 0.7249, 0.8949], ["Be", 0.5603, 0.1513, 0.945], ["O", 0.6419, 0.3129, 0.9609], ["O", 0.1541, 0.6287, 0.7265], ["O", 0.015, 0.5338, 0.6792], ["O", 0.0711, 0.307, 0.8828], ["O", 0.8464, 0.153, 0.9618], ["Be", 0.2744, 0.5988, 0.7162], ["Be", 0.0864, 0.9136, 0.698], ["Be", 0.9182, 0.3281, 0.8054], ["O", 0.4275, 0.7574, 0.9022], ["O", 0.112, 0.9248, 0.733], ["Be", 0.1715, 0.1567, 0.9468], ["O", 0.4759, 0.5082, 0.6801], ["Hf", 0.3562, 0.3349, 0.7157], ["O", 0.7741, 0.7438, 0.7378], ["O", 0.8273, 0.6439, 0.9618], ["O", 0.0986, 0.9599, 0.8729], ["Hf", 0.674, 0.2602, 0.8732], ["O", 0.1624, 0.0231, 0.7874], ["O", 0.5873, 0.0395, 0.8735], ["O", 0.3078, 0.669, 0.6812], ["O", 0.1574, 0.217, 0.7391], ["O", 0.1798, 0.818, 0.9618], ["O", 0.8334, 0.0055, 0.8509], ["Hf", 0.5391, 0.6845, 0.9265], ["O", 0.8469, 0.9325, 0.7938], ["Hf", 0.6283, 0.3454, 0.7564], ["O", 0.2455, 0.4501, 0.7983], ["Hf", 0.48, 0.8412, 0.7826], ["O", 0.5073, 0.507, 0.9604], ["Be", 0.6992, 0.0387, 0.8464], ["O", 0.3254, 0.9097, 0.771], ["O", 0.7508, 0.2072, 0.8333], ["Be", 0.8371, 0.0664, 0.78], ["Hf", 0.2369, 0.728, 0.9279], ["O", 0.0831, 0.7219, 0.8485], ["O", 0.5082, 0.0106, 0.9616], ["O", 0.3399, 0.9768, 0.8395], ["O", 0.014, 0.9987, 0.6815], ["Be", 0.0917, 0.8017, 0.88], ["Be", 0.3748, 0.5069, 0.7725], ["O", 0.6624, 0.0443, 0.7811], ["Hf", 0.594, 0.6899, 0.7168], ["O", 0.1713, 0.3194, 0.6813], ["Be", 0.4218, 0.1139, 0.6992], ["O", 0.6629, 0.5117, 0.7898], ["O", 0.6806, 0.3309, 0.6793], ["Hf", 0.4625, 0.3391, 0.9282], ["O", 0.9548, 0.7256, 0.7947], ["O", 0.4974, 0.168, 0.9139], ["O", 0.7972, 0.5157, 0.8457], ["O", 0.9806, 0.3457, 0.7275], ["O", 0.3619, 0.5327, 0.7327], ["O", 0.1566, 0.8309, 0.6797], ["Be", 0.8658, 0.0149, 0.947], ["O", 0.1527, 0.5226, 0.9125], ["Hf", 0.6277, 0.5518, 0.8677], ["Hf", 0.1845, 0.8505, 0.8087], ["Hf", 0.9952, 0.3068, 0.927], ["O", 0.6831, 0.1787, 0.7296], ["O", 0.1535, 0.3052, 0.9596]]}, "definitions": "The barrier for holes is the channel's valence edge less the insulator's, and that for electrons is the insulator's conduction edge less the channel's. By our own rule, the glass's valence edge passes over one filled level for every 20 anions, which in oxides usually puts it 0.2 to 0.7 eV under the highest, and with nitrogen can put it further. Its conduction edge passes over up to as many empty levels that are spread over fewer than ten atoms.", "run_times": ["r²SCAN and HSE06 on the channel's crystal (8 atoms): 8 s on 16 vCPUs (Intel Xeon).", "melt, quench and vibrations of the glass with PET-MAD, 6 runs (120 atoms): 1,316 to 4,186 s each on 4 vCPUs (AMD EPYC, Intel Xeon).", "r²SCAN relaxation of the glass in the DFT code, 6 runs (120 atoms): 196 to 1,055 s each on 16 vCPUs (AMD EPYC, Intel Xeon).", "levels of the glass in the DFT code, once with HSE06 and twice with dielectric-dependent PBE0, 6 runs (120 atoms): 458 to 954 s each on 16 vCPUs (AMD EPYC, Intel Xeon).", "melt and quench of the insulator on the channel with PET-MAD, 10 runs (288 atoms): 1,137 to 2,599 s each on 16 vCPUs (AMD EPYC).", "r²SCAN relaxation of the stack in the DFT code, 10 runs (384 atoms): 212 to 496 s each on 16 vCPUs (Intel Xeon)."]}